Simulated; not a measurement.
{"formula": "Ca3SiP4", "space_group": "Pnma", "property": "electric field gradients and quadrupole couplings", "method": {"name": "r²SCAN", "program": "dft", "known_error": "In our tests on 74 crystals, 83 quadrupole couplings of various elements lay typically 10% from the measured ones, and within 25% four times in five, though small ones can be far off."}, "notes": ["The gradients are for atoms at rest. Vzz is the tensor's principal value of largest size. A coupling is the size of eQVzz/h, for the isotope's tabulated quadrupole moment Q (Stone, IAEA, INDC(NDS)-0833, 2021). A site's number counts its element's sites in the structure's order.", "The remaining notes are on the crystal's structure and ground state.", "The gap in r²SCAN is typically 20 to 30% too narrow, by our tests."], "values": {"sites": {"Ca1": {"Vzz_1e21_V_per_m2": -2.1, "asymmetry": 0.67, "Vzz_axis": "at 41° to its shortest bond (to P)", "isotope": "43Ca", "quadrupole_coupling_size_MHz": 2.07, "highest_NQR_line_MHz": 0.424}, "Ca2": {"Vzz_1e21_V_per_m2": 3.71, "asymmetry": 0.32, "Vzz_axis": "at 73° to its shortest bond (to P)", "isotope": "43Ca", "quadrupole_coupling_size_MHz": 3.66, "highest_NQR_line_MHz": 0.777}, "Si": {"Vzz_1e21_V_per_m2": -2.58, "asymmetry": 0.55}, "P1": {"Vzz_1e21_V_per_m2": 4.53, "asymmetry": 0.47}, "P2": {"Vzz_1e21_V_per_m2": 5.65, "asymmetry": 0.18}, "P3": {"Vzz_1e21_V_per_m2": 8.76, "asymmetry": 0.71}}}, "structure": {"cell": {"a": 7.767, "b": 9.811, "c": 9.167}, "sites": [["Ca", "4c", 0.163, 0.25, 0.0818], ["Ca", "8d", 0.0491, 0.5497, 0.3092], ["Si", "4c", 0.2658, 0.25, 0.5441], ["P", "4c", 0.039, 0.25, 0.3953], ["P", "4c", 0.1952, 0.25, 0.773], ["P", "8d", 0.1275, 0.5436, 0.9622]], "relaxed_in": "r²SCAN", "starting_structure": "a calculated one from the Alexandria database"}, "ground_state": {"method": "r²SCAN", "program": "dft", "energy_above_hull_meV_per_atom": 99, "magnetic_order": "none"}, "run_times": {"this_property": ["r²SCAN single point with electric field gradients (32 atoms, 54 k-points): 10 s on 16 vCPUs (AMD EPYC)."]}}